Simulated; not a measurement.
{"formula": "MnGe2I6", "space_group": "P-31m", "property": "magnetic ordering temperature, exchange couplings and magnons", "method": {"name": "r²SCAN+U+rVV10 (U = 1.7 eV on Mn) fit to collinear orders' energies, with a classical Monte Carlo", "program": "The DFT code and UppASD 6.0.2", "known_error": "On oxides and fluorides with a U it was mostly too low, and came within a quarter of the measured ordering temperature for 7 of 9 in our first test but only 1 of 11 in a second, where it gave 0.1 to 2 times the measured one, and it was far too high for a ferromagnetic iodide."}, "notes": ["The couplings are from the energies of collinear orders, with the relaxed crystal held. 10 runs were made, in cells of up to 36 atoms. The k-meshes have 9 to 32 points.", "The Curie–Weiss temperature is much rougher than an ordering temperature, and can have the wrong sign where couplings compete.", "With the same couplings, quantum spins S would have mean-field and Curie–Weiss temperatures (S + 1)/S times as large as these classical ones.", "With a U the couplings and magnons may still be too strong. Classical spins order too low, which can hide that in the temperature.", "The values leave out spin–orbit coupling.", "The remaining notes are on the crystal's structure and ground state.", "In our tests on five chlorides and bromides, the gap in r²SCAN with a U was up to 1.5 eV too narrow.", "With spin–orbit coupling a gap in r²SCAN+U+rVV10 is usually too narrow, so it needn't be nearer the real one than the gap without.", "r²SCAN+U+rVV10 can choose the wrong magnetic order, or give one to a crystal that really has none."], "caution": "Some of these results are doubtful; see the notes after them.", "values": {"neel_temperature_K": null}, "structure": {"cell": {"a": 7.283, "c": 6.867}, "sites": [["Mn", "1a", 0, 0, 0], ["Ge", "2c", "1/3", "2/3", 0], ["I", "6k", 0.3257, 0, 0.2493]], "relaxed_in": "r²SCAN+U+rVV10 (U = 1.7 eV on Mn)", "starting_structure": "a calculated one from the Alexandria database"}, "ground_state": {"method": "r²SCAN+U+rVV10", "program": "dft", "energy_above_hull_meV_per_atom": 1, "magnetic_order": "antiferromagnetic"}, "notes_on_the_results": {"notes": ["The fit is too poor for any of the figures below to be given as a value. Such a misfit comes from couplings of more than two spins, from orbitals that are filled differently in different orders, or from longer couplings than could be fitted.", "They are fitted to E = −Σ J e·e over pairs of unit vectors, so a positive J favours parallel spins. There are 2 couplings, out to 7.3 Å, which take in those of longer bonds. Of the couplings, 1 is too small to tell from none, and taken as none. The fit misses the energies by 0.18 meV per spin, where those energies span 0.90 meV per spin. The spins are Mn 5.0 μB, by the orders' net moments.", "The chief couplings in meV, each with the first atom's number of such neighbours and how their spins lie: Mn–Mn −0.32 (2 at 6.87 Å, opposed).", "All of one atom's couplings add up to: Mn +0.64 meV. In such a sum each counts as positive where it favours this order. In the model, parallel spins lie 0.64 meV per spin above this order, with the structure held.", "In the model this order is stable against every small turn, so no spiral, canting or other order lies lower.", "In a classical Monte Carlo (UppASD) it orders at 0.09 K, against 2.5 K in mean field. Its couplings of over a twentieth of the strongest join the spins only into chains. The Monte Carlo's figure then rests on what little holds the order together, and on the shape of the sample that was simulated, so it isn't given as a value. Whether and where the real crystal orders would also depend on quantum fluctuations and on the anisotropy, which is left out. The Curie–Weiss temperature is −2.5 K for these classical spins.", "Magnons, by UppASD's linear spin-wave theory without anisotropy: their band is 0.25 meV wide, and long waves travel at 0.26 km/s in the fastest direction. The long waves' speed in the slowest direction couldn't be settled.", "The remaining notes are on the crystal's structure and ground state.", "The ground state's band edges weren't searched for again with spin–orbit coupling, so its gap with that may be too wide."]}, "run_times": {"this_property": ["r²SCAN+U+rVV10 single point, 10 runs (spin-polarised): from 8 s (18 atoms, 18 k-points) to 27 s (36 atoms, 12 k-points) on 16 vCPUs (Intel Xeon), summing to 2.9 min.", "UppASD, classical Heisenberg Monte Carlo temperature scan with the model's ground state and spin waves (2 spins and 2 couplings per cell, supercells of some thousands of spins): 16 s on 16 vCPUs (Intel Xeon).", "Together these used 51 vCPU-minutes."]}}